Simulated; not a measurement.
{"formula": "NaBaY(BO3)2", "space_group": "R-3", "property": "band gap", "method": {"name": "HSE06, without phonons or spin–orbit coupling, but for the values that name the coupling", "program": "dft", "known_error": "In our tests on crystals other than halides to which it gave 4 to 6 eV, HSE06 missed 14 measured band gaps by 0.4 eV on average, nearly always too narrow, and 28 edges of absorption by as much, either way."}, "notes": ["Coordinates of k are in the reciprocal axes of the conventional cell."], "structure": {"cell": {"a": 5.345, "c": 35.929}, "sites": [["Na", "6c", 0, 0, 0.1172], ["Ba", "6c", 0, 0, 0.3984], ["Y", "3a", 0, 0, 0], ["Y", "3b", 0, 0, 0.5], ["B", "6c", 0, 0, 0.2062], ["B", "6c", 0, 0, 0.294], ["O", "18f", 0.0421, 0.4609, 0.8727], ["O", "18f", 0.0369, 0.5166, 0.3729]], "relaxed_in": "r²SCAN", "starting_structure": "a calculated one from the Materials Project"}, "values": {"band_gap_eV": 5.63, "gap_type": "direct", "valence_top_at": "Γ", "conduction_bottom_at": "Γ", "least_direct_gap_eV": 5.63, "band_gap_with_spin_orbit_eV": 5.63}, "ground_state": {"method": "r²SCAN", "program": "dft", "energy_above_hull_meV_per_atom": 12, "band_gap_eV": 4.59, "magnetic_order": "none"}, "notes_on_the_results": {"notes": ["The valence bands are as high at the zone-boundary point k = (0, 0, 1.5), to within 0.01 eV.", "Spin–orbit coupling doesn't change the gap in r²SCAN on this structure, and so is taken not to change HSE06's."]}, "run_times": {"this_property": ["HSE06 single point with band energies (22 atoms, 25 k-points, bands at 3 k-points): 13 s on 16 vCPUs (AMD EPYC).", "r²SCAN+SOC single point with band energies (22 atoms, 49 k-points, with a search for the band edges over many further k-points): 39 s on 16 vCPUs (Intel Xeon).", "Together these used 14 vCPU-minutes.", "Of these, the runs added for a study of the band edges with spin–orbit coupling (methods run: r²SCAN+SOC) used 10 vCPU-minutes.", "A calculation may also rest on runs that weren't added for it."]}}